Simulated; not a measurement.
{"formula": "SrCa2Se3", "space_group": "P-3m1", "property": "point defect", "of": {"defect": "F on Se's site", "site": ["Se", "2d", "1/3", "2/3", 0.8217]}, "method": {"name": "HSE06 supercell at one k-point, with the atoms held where r²SCAN+rVV10 left them after a search in PBEsol, and corrected for its size", "program": "VASP 6.6.1, with our DFT code for the band gap and the permittivities, and pydefect 0.10.1 for the correction"}, "notes": ["Charges from +1 to −1 were calculated, in a supercell of 54 atoms whose images lie 12.8 Å apart. There, at one mean-value k-point, away from Γ, VASP relaxed eleven defect structures with PBEsol, and then, with r²SCAN+rVV10, the best at each charge that the defect held. A relaxation stops, often at its first step in the second functional, once it is predicted to gain under 4 meV more in the first or 8 meV in the second, and that gain is counted. One that runs out of steps may have up to 50 meV left. The size correction (after Kumagai and Oba) uses a static permittivity of 10.6 to 10.7 by axis. Of two sites it is on the one that is lowest at a charge of +1, by 0.45 eV in PBEsol. Its other charges were started only there, and on another site its levels may differ.", "Only the nearest neighbours are listed, so longer bonds may be left out.", "The remaining notes are on the crystal's structure and ground state.", "The gap in r²SCAN+rVV10 is typically 20 to 30% too narrow, by our tests."], "caution": "Some of these results are doubtful; see the notes after them.", "structure": {"cell": {"a": 4.255, "c": 10.437}, "sites": [["Sr", "1a", 0, 0, 0], ["Ca", "2d", "1/3", "2/3", 0.3388], ["Se", "1b", 0, 0, 0.5], ["Se", "2d", "1/3", "2/3", 0.8217]], "relaxed_in": "r²SCAN+rVV10", "starting_structure": "a calculated one from the Open Quantum Materials Database"}, "values": {"host_band_gap_eV": 2.97, "stable_charges": [1, 0], "transition_levels": [{"charges": "+1/0", "above_valence_band_eV": 2.92, "below_conduction_band_eV": 0.05, "kind": "shallow donor"}]}, "ground_state": {"method": "r²SCAN+rVV10", "program": "our DFT code", "energy_above_hull_meV_per_atom": 9, "magnetic_order": "none"}, "notes_on_the_results": {"notes": ["VASP then ran HSE06 on two of the defect's structures and on the perfect cell, with the atoms held. Those are the states that were stable in r²SCAN or might become so, and the hybrid hasn't tested any other charge. The valence-band top is the perfect cell's highest level, moved by r²SCAN's step from its k-point to the true top, and the gap of 3.0 eV is HSE06's by our DFT code.", "As the Fermi level rises through the gap, the defect's charge goes from +1 to 0. (+1/0) is shallow: no deeper state of its electron was found, and a hydrogen-like model with a calculated band mass of 0.39 free-electron masses binds it by roughly 0.047 eV. No negative state was found to be stable in the gap.", "Counting from the valence-band top, the study from r²SCAN+rVV10's energies, in the same gap, has (+1/0) shallow, about 0.047 eV from the conduction-band bottom by a hydrogen-like model.", "At a charge of +1, it has 3 Sr at 2.52 Å, where Se had 3 Ca at 2.97 Å and 3 Sr at 3.08 Å (of which 3 Ca are now 3.78 Å away), and lies 0.9 Å off the site.", "In HSE06 some of the charge is in a band at a charge of 0, so that state is left out.", "At a charge of −1 the extra electrons spread widely from each of the search's usual starting structures that settled in PBEsol, whose conduction band lies too low. So four distorted starting structures were relaxed again at a k-point where that band lies 0.55 eV higher. None gave a settled structure with those electrons localised in the gap. A DX centre isn't ruled out.", "These further numbers aren't settled. A state at a charge of 0 isn't counted, since some of the charge is in a band. If it is counted, then by HSE06's own states, at +1 and 0, (+1/0) lies 0.12 eV inside the conduction band. The energy of so spread an electron depends on the cell. At its one k-point, the perfect crystal's lowest empty level lies 0.32 eV above the conduction-band bottom, and the electron gains up to 0.09 eV by exchange with itself.", "A shallow level's depth isn't the hybrid's own, since the model takes its mass and permittivity from the study in r²SCAN. HSE06 often makes so wide a gap too narrow, by a few tenths of an eV or, in the widest, by over 2 eV, so levels may lie further from one edge or both than is given, and one just inside the true gap may be missed."], "on_the_method": {"known_error": "Twenty donors' levels were 0.13 eV from measured ones on average, but the eight deeper than 0.1 eV were 0.3 off and the worst 1.2."}}, "run_times": {"this_property": ["Our DFT code, r²SCAN single point, 2 runs (6 atoms): 6 s (81 k-points) and 8 s (243 k-points) on 4 vCPUs (AMD EPYC).", "Our DFT code, r²SCAN single point with band energies, 2 runs (6 atoms, 81 k-points): 7 s (bands at 11 k-points) and 13 s (bands at 58 k-points) on 4 vCPUs (AMD EPYC).", "Our DFT code, HSE06 single point with band energies (6 atoms, 81 k-points, bands at 1 k-point): 24 s on 16 vCPUs (AMD EPYC).", "Our DFT code, r²SCAN single point with band energies (6 atoms, 144 k-points, bands at 4 k-points): 8 s on 4 vCPUs (Intel Xeon).", "Our DFT code, r²SCAN DFPT Γ-point phonons, permittivity and Born charges with their ground state (6 atoms, 81 k-points, further k-points of its own for the field's response): 14 s on 16 vCPUs (AMD EPYC).", "pydefect, finite-size charge corrections, 11 runs: 2 to 3 s each on 4 vCPUs, summing to 23 s.", "Its runs, timed or not, include those on the perfect crystal, and the semilocal search for the defect's structures."]}}